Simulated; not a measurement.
{"formula": "Ca2AlCrO5", "space_group": "Ima2", "property": "magnetic ground state among collinear orders", "method": {"name": "r²SCAN+U (U = 1 eV on Cr)", "program": "dft", "known_error": "On oxides and halides with a U in our tests, it told rightly whether a magnet has a net moment or is an antiferromagnet in 158 of 184, missed measured ordered moments by 0.3 μB on average, and gave an order to 10 of 11 that really have none. Its competing phases and elements may have used one too. Put on one zero, their energies agreed within 0.13 meV per atom in nine of ten, but about one magnetic run in fifty ended in another state."}, "notes": ["The moments are spins alone, and a site's is that within a sphere whose radius is about 0.4 of its atom's shortest bond.", "In our tests on oxides, the gap in r²SCAN with a U missed measured ones by 0.5 eV on average, and was about as often too wide as too narrow."], "caution": "Some of these results are doubtful; see the notes after them.", "structure": {"cell": {"a": 14.132, "b": 5.616, "c": 5.336}, "sites": [["Ca", "8c", 0.1078, 0.031, 0], ["Al", "4b", 0.25, 0.578, 0.0391], ["Cr", "4a", 0, 0, 0.4906], ["O", "4b", 0.25, 0.6477, 0.3687], ["O", "8c", 0.0151, 0.7471, 0.243], ["O", "8c", 0.144, 0.0686, 0.474]], "relaxed_in": "r²SCAN+U (U = 1 eV on Cr)", "starting_structure": "a calculated one from the Materials Project"}, "values": {"magnetic_order": "antiferromagnetic", "kind_of_order_is_decided_in_this_method": true, "net_moment_μB_per_formula_unit": 0.0, "site_moments_μB": {"Cr": [2.35, -2.35]}, "list_of_orders": [{"order": "the ground state's order (spins opposed in all of the Cr–Cr pairs at 3.88 Å, none at 5.35 Å and all at 7.04 Å)", "energy_meV_per_magnetic_atom": -82}, {"order": "spins opposed in all of the Cr–Cr pairs at 3.88 Å, none at 5.35 Å and none at 7.04 Å", "energy_meV_per_magnetic_atom": -81}, {"order": "spins opposed in half of the Cr–Cr pairs at 3.88 Å, all at 5.35 Å and all at 7.04 Å", "energy_meV_per_magnetic_atom": -44}, {"order": "spins opposed in half of the Cr–Cr pairs at 3.88 Å, all at 5.35 Å and none at 7.04 Å", "energy_meV_per_magnetic_atom": -44}, {"order": "parallel spins", "energy_meV_per_magnetic_atom": 0}]}, "ground_state": {"method": "r²SCAN+U", "program": "dft", "energy_above_hull_meV_per_atom": 2}, "notes_on_the_results": {"notes": ["By their coarse meshes of k-points, the list's energies can be several meV off.", "Spins are opposed in all of the Cr–Cr pairs at 3.87 Å and in none at 5.34 Å. The spins form alternating (110) layers, 2.6 Å apart. The pairs that O bridges at over 140° are Cr–O–Cr at 3.87 Å (167°), all opposed.", "This is the lowest state found from nine collinear starts. The list's distances and energies, per Cr, are from rougher runs with fewer k-points, on the structure relaxed from parallel spins. With the two compared states relaxed and with the full k-points, this state lies 85 meV per Cr below parallel spins. The list leaves out further states, from −43 up."]}}